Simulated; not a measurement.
{"step": "cyclo[CH(Si)CHCHCHCH]* → (Cp)* + Si*", "abbreviations": {"Cp": "cyclopentadienyl, C5H5"}, "face": "C49-TiSi₂(021)", "about": "Part of a network of reactions for the thermal atomic layer deposition of TiSi2 on itself. The slab was cut from the crystal at rev-vdW-DF2's lattice (a = 3.537, b = 13.585, c = 3.572 Å), and is 8.6 Å thick, with its lowest 56% of atoms held and Si outermost. In rev-vdW-DF2 it had the lowest surface energy, by only 0.1%, of 34 endings of 9 low-index faces that aren't polar, each in its smallest cell, at chemical potentials midway between those of the film's equilibria with its two neighbouring solids. In rev-vdW-DF2's tests of this slab with Cl, CO and an adatom, a finer k-mesh than the energies' moved an energy of adsorption by up to 0.010 eV (0.7%), a wider cell (where the site was the same) by 0.01 eV (0.8%), and more held layers by 0.04 eV (3.3%), where the percentages are of those energies' mean size. By rev-vdW-DF2's static energies this ending would take up more Si even at the film's Si-poor limit, so a lone fragment here binds to a face that would probably be partly covered. The solid TiSi2 of a cycle's reactions is the usual form, against which this one's static energy is -0.015 eV an atom in rev-vdW-DF2. The film is taken to be this form of the crystal, though it may grow in another, or be amorphous.", "method": "Plane-wave PAW DFT in our DFT code. rev-vdW-DF2 made the structures and vibrations, from starts that learned potentials proposed, and r²SCAN+rVV10, optB88-vdW and RPBE are single points on those structures. optB88-vdW is close kin to rev-vdW-DF2, so their agreement shows little, and RPBE has no dispersion, so it binds large fragments too weakly. A star marks what is adsorbed. Each fragment is alone in its cell on a clean face, where a film that grows is crowded and rough. Energies are electronic, with no zero-point energy unless they say so. The slab is Ti30Si60, with its lowest 50 atoms held, in a cell of 1.36 nm² by 25 Å, with a dipole correction. Its k-mesh is 2×2 shifted for structures and 3×3 for energies, which are extrapolated from a Gaussian smearing of 0.2 eV. Each energy had a search for lower electronic states. rev-vdW-DF2's also tested for a magnet, and the other methods have spin only where it found one. Wavenumbers are with the slab held still, so by the reduced mass the stretch of a bond to one of its atoms is too low, by up to about half where that atom is much the lighter. Reactants and products are each at their lowest found, and apart, from runs that aren't among those timed here. Atoms count as bonded within 1.22 times the sum of their covalent radii plus 0.1 Å, and hollows of different stacking aren't told apart.", "search": "The learned potential PET-MAD began 18 scans and 40 guesses with the bonds half made, and refined the lowest, which it also tried at 24 other places. Another learned potential climbed from 32 copies of the lowest tops. DFT tried 3 of the lowest paths, and a lower one may exist. Moves between sites and conformers are taken to be faster than the step. One calculator jumped between all these structures, which is the likely cause of any warning on its trajectory's energy.", "known_errors": ["Against 15 barriers of small molecules on Ru, Rh, Ir and NiAl, derived from measurements (three are those of functionals that match molecular beams, one of them RPBE), the mean absolute error was 0.41 eV (46% of the mean size) in rev-vdW-DF2, 0.50 (55%) in r²SCAN+rVV10, 0.35 (39%) in optB88-vdW and 0.16 (18%) in RPBE. On average rev-vdW-DF2 put the 7 from the gas 0.56 eV (77%) too low, the 5 splittings on the surface 0.29 eV (31%) too low and the 3 recombinations 0.28 eV (22%) too high. In rev-vdW-DF2, 29 differences between them of over 0.2 eV (0.87 on average) were 58% off, and 86% had the right sign. So rev-vdW-DF2 missed our pass mark (0.2 eV and 25%, with differences under 50% off and 85% right in sign). RPBE met it. Trends between faces are barely tested. No measured case had a halogen, a precursor or a large ligand, or was on Mo or a silicide.", "A random 162 steps were searched again on PET-MAD alone, about three times as hard and from another seed. In rev-vdW-DF2 its top was over 0.1 eV lower (about 14% of a typical barrier) in 24, and that much higher in 11. Only 10 of the lower ones were converged saddles that lead to the products, and those were at most 0.5 eV lower.", "As a test of the program alone, VASP made r²SCAN+rVV10 single points on the same structures for 1099 steps of smaller fragments without spin. Its barriers differed from our DFT code's by a mean 0.004 eV (0.6% of their mean size), and by at most 0.03."], "outcome": "The top is a saddle that was converged on DFT's forces, with a negative curvature along its mode. DFT relaxations from its two sides gave the structures before and after it. Those could stop at 0.05 eV/Å, so either may be a shelf and no true minimum.", "top_above_the_reactants_eV": {"rev-vdW-DF2": 0.66, "r²SCAN+rVV10": 0.63, "optB88-vdW": 0.63, "RPBE": 0.84, "range": "0.21 eV, 30% of their mean size (0.03 eV without RPBE)"}, "reaction_energy_eV": {"rev-vdW-DF2": 0.12, "r²SCAN+rVV10": 0.07, "optB88-vdW": 0.06, "RPBE": 0.39, "range": "0.33 eV, 206% of their mean size (0.06 eV without RPBE)", "signs": "agree"}, "rates": {"about": "By transition-state theory, at kT/h over the highest in free energy of the top and the two sides, with no tunnelling, diffusion or count of equivalent paths. Where two fragments meet, a constant is per site, and is to be multiplied by both coverages. The adsorbate's atoms vibrate harmonically on a rigid slab, with imaginary modes and those under 50 cm⁻¹ raised to that, which understates the entropy of what is loosely bound.", "°C": [200, 300, 400], "forward": {"rev-vdW-DF2_zero_point_change_to_the_top_eV": -0.04, "rev-vdW-DF2_prefactor_over_the_top_at_300_°C_per_s": "1.8e+12", "log10_rate_constant_per_s": {"rev-vdW-DF2": [5.6, 6.8, 7.6], "r²SCAN+rVV10": [5.9, 7.0, 7.8], "optB88-vdW": [5.9, 7.0, 7.8], "RPBE": [3.7, 5.2, 6.3], "range": [2.2, 1.8, 1.5], "range_without_RPBE": [0.3, 0.2, 0.2]}}, "backward": {"rev-vdW-DF2_zero_point_change_to_the_top_eV": -0.03, "rev-vdW-DF2_prefactor_over_the_top_at_300_°C_per_s": "3.4e+12", "log10_rate_constant_per_s": {"rev-vdW-DF2": [7.1, 8.1, 8.8], "r²SCAN+rVV10": [6.9, 7.9, 8.6], "optB88-vdW": [6.8, 7.8, 8.5], "RPBE": [8.1, 8.9, 9.5], "range": [1.3, 1.1, 1.0], "range_without_RPBE": [0.3, 0.3, 0.3]}}}, "in_rev-vdW-DF2": {"apart": {"cyclo[CH(Si)CHCHCHCH]*": "Si to 4 Si and 2 Ti", "(Cp)*": "C to 1 Si", "Si*": "Si to 2 Si and 2 Ti"}, "along_the_path": {"before": {"eV_against_the_top_on_the_structures_mesh": -0.59, "parting_Si1–C2_Å": 1.93, "bonded": "Si to 2 Si and 1 Ti; C to 1 Si (×2)"}, "top": {"eV_against_the_top_on_the_structures_mesh": 0.0, "parting_Si1–C2_Å": 2.37, "bonded": "Si to 2 Si and 1 Ti; C to 1 Si"}, "after": {"eV_against_the_top_on_the_structures_mesh": -0.34, "parting_Si1–C2_Å": 3.55, "bonded": "Si to 2 Si and 1 Ti; C to 1 Si"}}, "at_the_top": {"bonds_to_the_slab_Å": {"Si1–Si(s)": [2.27, 2.34], "Si1–Ti(s)": [2.64], "C4–Si(s)": [2.08]}, "own_bonds_Å": {"Si1–C2": 2.37, "C2–C4": 1.49, "C4–C6": 1.47, "C6–C8": 1.39, "C2–C10": 1.41, "C8–C10": 1.41}, "bader_charge_e": -0.48, "bader_charges_e": {"Si1": 0.0, "C2": -0.18, "C4": -0.44, "C6": -0.08, "C8": -0.03, "C10": -0.03}, "work_function_eV": {"clean": 4.95, "with_it": 4.33}, "d_band_centre_of_the_bonded_atoms_when_clean_eV": 1.01, "largest_move_of_a_slab_atom_Å": 0.16, "wavenumbers_cm-1": "128i 53 66 107 133 207 238 244 340 539 599 718 739 779 809 821 867 893 957 975 1048 1060 1082 1218 1250 1338 1385 1441 3014 3083 3093 3112 3132", "structure_Å": "Si1 0.00 0.00 1.05; C2 -0.61 1.83 2.42; H3 0.36 1.68 2.89; C4 -0.91 3.10 1.70; H5 -0.19 3.92 1.81; C6 -2.33 3.35 1.95; H7 -2.86 4.25 1.65; C8 -2.88 2.26 2.61; H9 -3.93 2.13 2.87; C10 -1.84 1.36 2.95; H11 -1.95 0.45 3.53; Ti(s) -1.04 0.39 -1.34; Si(s) 1.68 0.66 -0.32; Si(s) -0.79 -1.99 0.12; Si(s) -1.15 2.82 -0.35"}}, "run_times": ["a search for a fragment's poses with the learned potential PET-MAD (101 atoms): 1,028 s on 16 vCPUs (Intel Xeon).", "a search for a step's saddles with the learned potential PET-MAD (101 atoms): 1,570 s on 16 vCPUs (AMD EPYC).", "rev-vdW-DF2 search for a saddle and its ends in our DFT code, with the learned potential PET-MAD choosing the steps, 2 runs (101 atoms): 733 to 1,489 s each on 16 vCPUs (AMD EPYC, Intel Xeon).", "rev-vdW-DF2 relaxation of a slab in our DFT code (90 atoms): 52 s on 16 vCPUs (Intel Xeon).", "rev-vdW-DF2 single point on a slab in our DFT code, with a search for lower electronic states, 3 runs (90 to 101 atoms): 31 to 504 s each on 16 vCPUs (AMD EPYC, Intel Xeon).", "r²SCAN+rVV10 single point on a slab in our DFT code, with a search for lower electronic states, 2 runs (90 to 101 atoms): 119 to 144 s each on 16 vCPUs (AMD EPYC).", "optB88-vdW single point on a slab in our DFT code, with a search for lower electronic states, 2 runs (90 to 101 atoms): 33 to 76 s each on 16 vCPUs (AMD EPYC).", "RPBE single point on a slab in our DFT code, with a search for lower electronic states, 2 runs (90 to 101 atoms): 44 to 110 s each on 16 vCPUs (AMD EPYC, Intel Xeon).", "searches for saddles and their ends with a learned potential, and not DFT (101 atoms): 28 s on one shared H100.", "rev-vdW-DF2 force constants of an adsorbate by finite differences in our DFT code, 2 runs (101 atoms): 557 to 716 s each on 16 vCPUs (AMD EPYC)."]}